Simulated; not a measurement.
{"formula": "MgMnV2O6", "space_group": "C2/c", "property": "band gap", "method": {"name": "HSE06, without phonons or spin–orbit coupling", "program": "dft", "known_error": "In our tests on 44 magnetic insulators of 3d metals, HSE06 missed the measured gap, mostly an edge of absorption, by 0.7 eV on average, and was usually too wide."}, "notes": ["The least direct gap is taken within one spin.", "HSE06's band edges were sought on its k-mesh, at points where the ground state's bands lie at or near their edges, and where its own levels pointed to a narrower gap. So a place that symmetry doesn't fix is usually taken from those bands, and is only rough.", "HSE06 can hold up moments and open a false gap in a compound that is really a metal, as many with one d electron or a mixed valence are.", "Coordinates of k are in the reciprocal axes of the conventional cell.", "The remaining notes are on the crystal's structure and ground state.", "r²SCAN+U can choose the wrong magnetic order, or give one to a crystal that really has none."], "structure": {"cell": {"a": 9.797, "b": 8.998, "c": 5.291, "beta": 98.84}, "sites": [["Mg", "4e", 0, 0.2215, 0.25], ["Mn", "4e", 0, 0.591, 0.25], ["V", "8f", 0.1986, 0.0979, 0.7926], ["O", "8f", 0.1125, 0.2373, 0.6097], ["O", "8f", 0.1174, 0.4055, 0.1317], ["O", "8f", 0.1396, 0.0724, 0.1106]], "relaxed_in": "r²SCAN+U (U = 1.7 eV on Mn and 1 eV on V)", "starting_structure": "a calculated one from the Alexandria database"}, "values": {"band_gap_eV": 2.21, "gap_type": "indirect", "valence_top_at": "near k = (0.25, 0, 0.2)", "conduction_bottom_at": "zone-boundary point k = (1, 0, 0)", "least_direct_gap_eV": 2.31, "least_direct_gap_at": "near k = (0.35, 0, 0.24)", "sizes_of_the_largest_moments_within_atomic_spheres_μB": {"Mn": 4.14, "V": 0.81}}, "ground_state": {"method": "r²SCAN+U", "program": "dft", "energy_above_hull_meV_per_atom": 67, "band_gap_eV": 0.84, "magnetic_order": "ferromagnetic"}, "notes_on_the_results": {"notes": ["Both edges belong to the majority spin.", "The remaining notes are on the crystal's structure and ground state.", "Another structure of this formula, one from the Materials Project in space group Cm, lies 12 meV per atom below the crystal."]}, "run_times": {"this_property": ["HSE06 single point with band energies (20 atoms, 32 k-points, bands at 3 k-points, spin-polarised): 41 s on 16 vCPUs (AMD EPYC)."]}}